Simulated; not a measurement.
{"formula": "KHgScCl6", "space_group": "P-31c", "property": "Bader charges", "method": {"name": "r²SCAN+rVV10, with Bader's analysis of the density", "program": "our DFT code", "known_error": "In our tests on over 100 crystals, our DFT code's and VASP's mean charges of an element differed by 0.01 e in the median, and by about 0.3 e at most, in perchlorates, where our DFT code's match a calculation with all the electrons."}, "notes": ["A Bader charge is not an oxidation state: in a salt it's usually smaller, and in an alloy it also counts how the atoms share the space.", "Our own script averages the atoms' charges, and gives any maximum of the density on a bond between two like atoms of a non-metal or metalloid to those atoms.", "The values leave out spin–orbit coupling.", "The remaining notes are on the crystal's structure and ground state.", "The gap of a halide in r²SCAN+rVV10 is typically 25 to 35% too narrow, by our tests."], "values": {"mean_charges_e": {"K": 0.88, "Hg": 0.98, "Sc": 2.03, "Cl": -0.65}, "mean_basin_volumes_Å3": {"K": 21.6, "Hg": 19.8, "Sc": 9.7, "Cl": 33.3}}, "structure": {"cell": {"a": 6.732, "c": 13.061}, "sites": [["K", "2b", 0, 0, 0], ["Hg", "2c", "1/3", "2/3", 0.25], ["Sc", "2d", "2/3", "1/3", 0.25], ["Cl", "12i", 0.02, 0.3815, 0.6376]], "relaxed_in": "r²SCAN+rVV10", "starting_structure": "a calculated one from the Alexandria database"}, "ground_state": {"method": "r²SCAN+rVV10", "program": "our DFT code", "energy_above_hull_meV_per_atom": 26, "magnetic_order": "none"}, "notes_on_the_results": {"notes": ["The basins leave out 2% of the cell, where the density is under 0.001 electrons per bohr³."]}, "run_times": {"this_property": ["Our DFT code, r²SCAN+rVV10 single point with Bader charges (18 atoms, 75 k-points): 45 s on 4 vCPUs (Intel Xeon)."]}}